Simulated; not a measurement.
{"formula": "Sc5TiGa6", "space_group": "C2/m", "property": "relaxed structure and formation energy", "method": {"name": "r²SCAN", "program": "dft", "known_error": "On alloys and other crystals with few anions or none in our tests, it missed measured formation enthalpies by 0.05 eV per atom and volumes by 1.5% on average. Its competing phases and elements may have used any of our builds. Put on one zero, their energies agreed within 0.13 meV per atom in nine of ten, but about one magnetic run in fifty ended in another state."}, "notes": ["A learned potential took the relaxation's first steps, and DFT finished it. No distortion of lower symmetry was looked for, except any that an order of spins or orbitals brings, so the crystal may be unstable against one.", "The hull is built from a list of measured and predicted phases of these elements, in the same method. Most of those were relaxed by a learned potential and then loosely by DFT, which in a few left the potential's cell as it was.", "In our tests the cohesive energies of 22 transition metals missed by 0.4 eV per atom on average, and a compound carries its elements' errors in proportion.", "The states at the Fermi level are averaged over about 0.1 eV.", "A label such as Sc1 counts that element's sites, in the structure's order.", "The formation energy is relative to hcp Sc (ferromagnetic in r²SCAN, unlike the real metal; the moments lower that metal by about 40 meV per Sc atom), ω-Ti (lower in r²SCAN than its usual form) and α-Ga.", "Our list of phases has no other structure of this formula, so none was compared.", "r²SCAN can give a metal moments that are too large, or that the real one lacks, and can choose the wrong order."], "structure": {"cell": {"a": 14.436, "b": 6.047, "c": 4.986, "beta": 93.65}, "sites": [["Sc", "2a", 0, 0, 0], ["Sc", "4i", 0.1683, 0, 0.6795], ["Sc", "4i", 0.3324, 0, 0.3133], ["Ti", "2b", 0, 0.5, 0], ["Ga", "4h", 0, 0.2604, 0.5], ["Ga", "8j", 0.1604, 0.2562, 0.1824]], "relaxed_in": "r²SCAN", "before_relaxation": {"source": "a calculated one from the Alexandria database", "space_group": "C2/m", "cell": {"a": 14.536, "b": 6.156, "c": 4.941, "beta": 96.48}, "sites": [["Sc", "2a", 0, 0, 0], ["Sc", "4i", 0.1682, 0, 0.6813], ["Sc", "4i", 0.3308, 0, 0.3117], ["Ti", "2b", 0, 0.5, 0], ["Ga", "4h", 0, 0.2621, 0.5], ["Ga", "8j", 0.1597, 0.2568, 0.1828]]}}, "values": {"formation_energy_eV_per_atom": -0.605, "energy_above_hull_meV_per_atom": 52, "cohesive_energy_eV_per_atom": 4.09, "band_gap_eV": 0.0, "states_at_fermi_level_per_eV_per_atom": 0.47, "unenhanced_sommerfeld_coefficient_mJ_per_K2_per_mol_of_atoms": 1.1, "density_g_per_cm3": 5.28, "volume_Å3_per_atom": 18.1, "magnetic_order": "antiferromagnetic", "kind_of_order_is_decided_in_this_method": true, "net_moment_μB_per_formula_unit": 0.0, "dimensions_of_bonding": 3, "is_polar": false, "nearest_neighbours_Å": {"Ti–Ga": 2.85, "Sc–Ga": 2.88}, "neighbours": {"Sc1": "8 Ga (4 at 2.88 and 4 at 2.95 Å), 2 Sc at 2.99 Å and 2 Ti at 3.02 Å [cuboctahedron]", "Sc2": "8 Ga (4 at 2.92, 2 at 2.96 and 2 at 2.98 Å) and 4 Sc (1 at 2.99, 2 at 3.02 and 1 at 3.08 Å) [cuboctahedron]", "Sc3": "8 Ga at 2.89 to 2.96 Å, 1 Ti at 2.96 Å and 3 Sc (2 at 3.02 and 1 at 3.08 Å) [cuboctahedron]", "Ti": "8 Ga (4 at 2.85 and 4 at 2.88 Å) and 4 Sc (2 at 2.96 and 2 at 3.02 Å) [cuboctahedron]", "Ga1": "2 Ti at 2.88 Å, 4 Ga (2 at 2.89, 1 at 2.90 and 1 at 3.15 Å) and 6 Sc (2 at 2.92, 2 at 2.95 and 2 at 2.98 Å) [cuboctahedron]", "Ga2": "1 Ti at 2.85 Å, 7 Sc at 2.88 to 2.96 Å and 4 Ga at 2.89 to 3.26 Å [cuboctahedron]"}, "lowest_mixture_of_other_formulas": [{"formula": "ScGa", "space_group": "Cmcm", "share_of_atoms": 0.833, "formation_energy_eV_per_atom": -0.683, "structure_is_from": "the Materials Project"}, {"formula": "TiGa", "space_group": "P4/mmm", "share_of_atoms": 0.167, "formation_energy_eV_per_atom": -0.527, "structure_is_from": "the Materials Project"}], "energy_above_that_mixture_meV_per_atom": 52}, "run_times": {"relaxation_and_ground_state": ["The learned potential PET-MAD, first guess at the structure, which DFT may not use (12 atoms): 9 s on 4 vCPUs (AMD EPYC).", "r²SCAN single point, 2 runs (12 atoms): 19 s (48 k-points, spin-polarised) and 19 s (216 k-points, light settings) on 4 vCPUs (AMD EPYC).", "r²SCAN single point, 12 runs (spin-polarised): from 14 s (12 atoms, 216 k-points, light settings) to 80 s (24 atoms, 128 k-points, light settings) on 16 vCPUs (AMD EPYC), summing to 6.3 min.", "r²SCAN relaxation, 3 runs (spin-polarised): from 36 s (24 atoms, 96 k-points, 5 steps) to 56 s (24 atoms, 192 k-points, 4 steps) on 16 vCPUs (AMD EPYC), summing to 2.2 min.", "r²SCAN single point with band energies (24 atoms, 192 k-points, bands at 164 k-points, spin-polarised): 1.8 min on 16 vCPUs (AMD EPYC).", "Together these used 2.8 vCPU-hours."]}}